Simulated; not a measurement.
{"property": "core-level binding energies and their shifts (XPS)", "surface": "bare W(110)", "species": "What this step leaves on the surface.", "step": "Dissociative adsorption, on bare W(110): InMe₃ dissociates at its bond to Me", "equation": "InMe₃ → InMe₂* + Me*", "notation": "A star marks what is bound to the surface. Me is methyl.", "molecules": ["InMe₃, trimethylindium (TMIn)"], "structure_from": "r²SCAN+rVV10 in our DFT code relaxed it, after a search with a learned potential. In that functional the step's energy is -3.31 eV, where a negative one is downhill. That doesn't show that the step occurs, and the product may have lower forms.", "series": ["Core levels after a step on several surfaces: InMe₃ dissociates at its bond to Me, changing the surface", "Core levels after a step on bare W(110): MMe₃ dissociates at its bond to Me, changing the central atom M"], "slab": "The slab was cut from the bulk crystal, with 4 atomic layers. The lowest 2 are held at the bulk's places. Here its cell has 64 W, In, 3 C and 9 H in all, on 1.13 nm², which makes 0.88 of the added species per nm².", "definition": "A binding energy is the energy that takes one electron out of that atom's core shell, with the other electrons relaxed and the nuclei held, as in the main line of an X-ray photoelectron spectrum (XPS). It counts from the Fermi level. For a shift from a gas, the clean face's work function is added. A shift is this line less the other, so that a positive one is a higher binding energy. Its initial-state part is the change in the depth of the shell's Kohn–Sham level without a hole, and its final-state part is the rest, which is negative where the hole is better screened. Satellites, multiplets and vibrations are left out.", "method": "Plane-wave PAW DFT in VASP 6.6.1, in r²SCAN, RPBE and PBEsol, all on that one structure, with a cutoff of 450 eV, real-space projectors, Gaussian smearing of 0.15 eV, a Γ-centred 3×3 mesh, and the Coulomb kernel cut off across the vacuum. The PAW files are W_sv_GW, In_d, C and H. Each energy is the difference of two self-consistent total energies, with and without the hole (ΔSCF). The hole is spherical and has no spin, and the rest of the core is frozen. The runs have no spin. The electron goes to the Fermi level. Our own classical correction, for a charge and its mirror image with the calculated dipole, takes out the repulsion of the hole's periodic images. Charges are Bader's, from critic2, and count the hole's own. They're only a rough guide to a shift, since a hole makes its atom's basin swell, and the border between two atoms of one element moves easily. So a species' gain of Bader electrons overstates what the hole draws from the slab, most of all where its atom is bonded to the surface. A bond here is a distance within about 0.4 Å of the sum of two covalent radii.", "scale": "The calculation gives only differences, so each functional is made to match one measured line of each element, which no shift depends on: In 3d5/2 at 443.9 eV from the Fermi level in indium (as given by the X-Ray Data Booklet); C 1s at 290.84 eV in CH4 gas (as given by Wang and Chong, 2025); W 4f7/2 at 31.4 eV from the Fermi level in tungsten (as given by the X-Ray Data Booklet).", "known_errors": "Our lab check was on faces of metals, clean and with atoms or small molecules. r²SCAN missed 19 measured shifts of the substrate's own top atoms by 0.07 eV on average, or 20% of their mean size (RPBE by 0.06 eV and PBEsol by 0.06 eV), and by 0.1 at most, and had the right sign in 15 of the 15 of 0.2 eV or more. It missed 34 binding energies by 0.20 eV on average, or 0.05% (RPBE by 0.26 eV and PBEsol by 0.27 eV), and by 0.7 at most. In a change of those from one species or surface to another it missed by 0.29 eV, or 23% of the changes' mean size. That met our own marks. It had no case like this one, with such a species on this sort of substrate, so these values' errors may be larger. The scale of In is set in a metallic crystal, and carries over to other materials less well. On such scales r²SCAN's binding energies of gases were off from measurements by -0.1 to +0.1 eV for Sn, -1.2 to -0.3 eV for Ti, -1.1 to -0.3 eV for Cr, +0.3 to +0.4 eV for Fe and +0.2 to +0.9 eV for Co (at most 0.3%), and no other element was tested. A distance between such a line and another element's has that error too, and shifts between like compounds should be surer. On the molecules by which we chose the PAW files, r²SCAN's shifts differed on average from those of all-electron PySCF, whose whole core relaxes, by 0.04 eV for In (2%; 3 molecules; 0.08 eV in the final-state part alone), 0.05 eV for C (1%; 10 molecules; 0.03 eV in the final-state part alone) and 0.07 eV for W (1%; 4 molecules; 0.03 eV in the final-state part alone). In tests on Al, Cu or Ru, a line moved by 0.02 eV on average and 0.07 at most with the holes twice as far apart, at the same coverage (6 holes, in PBEsol); by 0.01 eV on average and 0.02 at most with a finer k-mesh (6 holes, in PBEsol); by 0.04 eV on average and 0.14 at most with a cutoff of 600 eV and exact projectors (6 holes, in r²SCAN). At the top of a tall species the holes' distance moved one by 0.11 eV. No thicker slab of a metal was tested. No shift of a surface species from a free molecule was checked against measurements, and such a one also has the error of the face's vacuum level. The lines are for this coverage, and include the field of the species in the other cells. In three PBEsol tests outside metals, a quarter of the coverage moved a line by 0.14 to 0.37 eV, or 14 to 27% of the species' change to the vacuum level. A line also depends on its structure: bonds 0.02 Å shorter moved one molecule's Hf 4f by 0.22 eV.", "doubts_on_the_structure": ["Each line's atom is described by its bonds in the structure that was used."], "substrate": {"about": "Its own lines are of a hole in a supercell of 64 atoms of the bulk crystal, at the slab's calculated lattice. The scales' crystals have lattices of their own, so even a pure metal's line can differ a little from the one that sets its scale.", "binding_energy_eV": {"W 4f7/2": {"r²SCAN": 31.39, "RPBE": 31.39, "PBEsol": 31.39}}, "clean_face's_work_function_eV": {"r²SCAN": 4.92, "RPBE": 4.68, "PBEsol": 4.92}, "work_function_with_the_species_in_r²SCAN_eV": 4.46}, "lines": [{"line": "In 3d5/2", "atom": "In1", "which_is": "In in C2H6In, bonded to 2 C, and to 4 W of the surface", "atoms_like_it_with_itself": 1, "bond_lengths_ang": {"C": [2.19, 2.19], "surface W": [2.86, 2.87, 3.18, 3.33]}, "height_over_the_clean_face's_outermost_heavy_atom_ang": 2.4, "binding_energy_eV": {"r²SCAN": 443.42, "RPBE": 443.48, "PBEsol": 443.5}, "shifts": [{"from": "free InMe3's In bonded to 3 C", "eV": {"r²SCAN": -2.15, "RPBE": -2.24, "PBEsol": -2.09}, "initial-state_part_in_r²SCAN_eV": 0.89, "final-state_part_in_r²SCAN_eV": -3.04}], "in_r²SCAN": {"bader_charge_without_and_with_the_hole_e": [0.62, 0.64], "species'_gain_of_bader_electrons_with_the_hole": 0.96, "correction_for_the_hole's_images_already_included_eV": -0.01}}, {"line": "C 1s", "atom": "C2", "which_is": "C in CH3, bonded to 3 H, and to 3 W of the surface", "atoms_like_it_with_itself": 1, "bond_lengths_ang": {"H": [1.11, 1.12, 1.12], "surface W": [2.3, 2.4, 2.4]}, "height_over_the_clean_face's_outermost_heavy_atom_ang": 1.7, "binding_energy_eV": {"r²SCAN": 284.45, "RPBE": 284.51, "PBEsol": 284.56}, "shifts": [{"from": "free InMe3's C bonded to 3 H and In", "eV": {"r²SCAN": 0.02, "RPBE": -0.13, "PBEsol": 0.0}, "initial-state_part_in_r²SCAN_eV": 2.81, "final-state_part_in_r²SCAN_eV": -2.79}], "in_r²SCAN": {"bader_charge_without_and_with_the_hole_e": [-0.66, -1.32], "species'_gain_of_bader_electrons_with_the_hole": 0.67, "correction_for_the_hole's_images_already_included_eV": 0.0}}, {"line": "C 1s", "atom": "C3", "which_is": "C in C2H6In, bonded to 3 H and In", "atoms_like_it_with_itself": 2, "bond_lengths_ang": {"H": [1.09, 1.09, 1.09], "In": [2.19]}, "height_over_the_clean_face's_outermost_heavy_atom_ang": 3.7, "binding_energy_eV": {"r²SCAN": 282.93, "RPBE": 283.04, "PBEsol": 283.08}, "shifts": [{"from": "free InMe3's C bonded to 3 H and In", "eV": {"r²SCAN": -1.5, "RPBE": -1.61, "PBEsol": -1.48}, "initial-state_part_in_r²SCAN_eV": 0.84, "final-state_part_in_r²SCAN_eV": -2.34}], "in_r²SCAN": {"bader_charge_without_and_with_the_hole_e": [-0.38, -1.18], "species'_gain_of_bader_electrons_with_the_hole": 0.63, "correction_for_the_hole's_images_already_included_eV": -0.08}}, {"line": "W 4f7/2", "atom": "W4", "which_is": "surface W bonded to H and 10 W, and to C of the species", "atoms_like_it_with_itself": 2, "bond_lengths_ang": {"H": [2.2], "W": "2.69 to 3.16", "species C": [2.4]}, "height_over_the_clean_face's_outermost_heavy_atom_ang": 0.0, "binding_energy_eV": {"r²SCAN": 31.24, "RPBE": 31.25, "PBEsol": 31.26}, "shifts": [{"from": "the substrate's own line", "eV": {"r²SCAN": -0.15, "RPBE": -0.14, "PBEsol": -0.13}, "initial-state_part_in_r²SCAN_eV": 0.02, "final-state_part_in_r²SCAN_eV": -0.17}], "in_r²SCAN": {"bader_charge_without_and_with_the_hole_e": [0.12, -0.45], "correction_for_the_hole's_images_already_included_eV": 0.0}}, {"line": "W 4f7/2", "atom": "W5", "which_is": "surface W bonded to 10 W, and to C and In of the species", "atoms_like_it_with_itself": 1, "bond_lengths_ang": {"W": "2.71 to 3.16", "species C": [2.3], "species In": [3.33]}, "height_over_the_clean_face's_outermost_heavy_atom_ang": 0.0, "binding_energy_eV": {"r²SCAN": 31.25, "RPBE": 31.25, "PBEsol": 31.26}, "shifts": [{"from": "the substrate's own line", "eV": {"r²SCAN": -0.14, "RPBE": -0.14, "PBEsol": -0.13}, "initial-state_part_in_r²SCAN_eV": -0.01, "final-state_part_in_r²SCAN_eV": -0.13}], "in_r²SCAN": {"bader_charge_without_and_with_the_hole_e": [0.21, -0.38], "correction_for_the_hole's_images_already_included_eV": 0.0}}, {"line": "W 4f7/2", "atom": "W6", "which_is": "surface W bonded to 10 W, and to In of the species", "atoms_like_it_with_itself": 3, "bond_lengths_ang": {"W": "2.70 to 3.21", "species In": [2.87]}, "height_over_the_clean_face's_outermost_heavy_atom_ang": 0.0, "binding_energy_eV": {"r²SCAN": 31.16, "RPBE": 31.16, "PBEsol": 31.18}, "shifts": [{"from": "the substrate's own line", "eV": {"r²SCAN": -0.23, "RPBE": -0.23, "PBEsol": -0.21}, "initial-state_part_in_r²SCAN_eV": -0.08, "final-state_part_in_r²SCAN_eV": -0.15}], "in_r²SCAN": {"bader_charge_without_and_with_the_hole_e": [-0.04, -0.64], "correction_for_the_hole's_images_already_included_eV": 0.0}}], "agreement_of_the_functionals": {"shifts_whose_sign_they_agree_on": 5, "shifts_whose_sign_they_disagree_on": 0, "other_shifts_within_0.1_eV_of_zero_in_one_or_more": 1, "their_mean_span": "0.08 eV, or 11% of the shifts' mean size"}, "clean_face's_top_atoms'_binding_energies_in_r²SCAN_eV": ["W bonded to 10 W, 0.0 Å deep: 31.16", "W bonded to 14 W, 2.2 Å deep: 31.40"], "structure": {"about": "In Å, with z along the outward normal. The atoms with lines are numbered, and the rest of the species and the slab's nearest atoms follow.", "cell_ang": [[10.951, 0.0, 0.0], [-3.65, 10.325, 0.0], [0.0, 0.0, 22.0]], "atoms": ["In1 0.00 0.00 0.00", "C2 -3.22 2.27 -0.68", "C3 -1.04 -1.40 1.32", "W4 -2.88 3.94 -2.36", "W5 -1.93 1.36 -2.35", "W6 -1.06 -1.22 -2.37", "H -2.44 1.71 -0.11", "H -4.19 1.87 -0.27", "H -3.17 3.31 -0.27", "C 0.95 1.55 1.23", "H 0.16 2.19 1.63", "H 1.67 2.16 0.68", "H 1.45 1.02 2.04", "H -1.59 -0.81 2.05", "H -1.73 -2.06 0.79", "H -0.27 -1.99 1.81", "W -4.69 1.39 -2.36", "W -3.77 2.66 -4.55", "W -1.96 -2.50 -4.57", "W -1.04 2.66 -4.55", "W -0.13 0.08 -4.55", "W -2.87 0.08 -4.55", "W -3.78 -1.21 -2.40", "W -3.78 6.51 -2.40", "W -1.95 5.25 -4.57", "W 0.79 1.40 -2.37", "W -0.12 3.95 -2.40", "W 1.71 -1.22 -2.39", "W -5.66 3.99 -2.40", "W -4.69 5.24 -4.56", "W -2.87 -3.78 -2.40", "W 0.78 -2.50 -4.56", "W -1.05 6.53 -2.40"]}, "run_times": ["the ground state of a slab in VASP, in PBEsol and then RPBE and then r²SCAN (77 atoms): 6,168 s on 16 vCPUs (AMD EPYC).", "a core hole of a slab in VASP, in PBEsol and then RPBE and then r²SCAN, 6 runs (77 atoms): 5,149 to 8,364 s each on 16 vCPUs (AMD EPYC, Intel Xeon)."]}